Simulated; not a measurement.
{"material": "amorphous Ti₅₀Ta₂₆Zr₂₄ oxide", "nominal_atomic_percent": {"O": 68.05, "Ta": 8.31, "Ti": 15.97, "Zr": 7.67}, "how_its_cells_were_made": "The learned potential PET-MAD-S 1.6 cooled 6 melts of about 100 atoms (starting temperature 3600 to 4200 K) at 78 to 93 K/ps, with its pressure corrected to DFT's, to 45% of their starting temperature, and then to 300 K in a few ps. VASP, in r²SCAN+rVV10 without spin, then relaxed each glass's atoms and volume at 0 K. Springs kept the hot anions from pairing. So fast a quench leaves more disorder than a real glass has, and the composition may really crystallise or unmix.", "cell": "Number 1 of 6. One cell's values scatter about the glass's.", "atoms_in_the_cell": {"O": 68, "Ta": 8, "Ti": 16, "Zr": 8}, "structure": {"method": "A learned potential's quench, last relaxed in r²SCAN+rVV10 by our DFT code.", "cubic_cell_side_angstrom": 10.779, "positions_angstrom": {"O": [[6.01, 0.71, 7.9], [5.05, 7.28, 5.12], [1.58, 5.77, 6.99], [5.69, 1.7, 0.1], [6.0, 8.65, 0.44], [6.43, 4.65, 5.51], [2.96, 1.64, 4.46], [1.85, 4.38, 4.67], [2.91, 5.21, 1.47], [3.72, 8.36, 8.72], [7.26, 0.01, 10.04], [0.34, 6.15, 1.62], [6.57, 4.44, 2.97], [5.28, 2.26, 5.73], [3.97, 10.54, 10.52], [2.75, 7.82, 6.24], [9.83, 4.02, 7.24], [6.02, 3.45, 8.7], [10.65, 7.03, 4.04], [2.42, 2.61, 6.78], [7.63, 10.57, 1.66], [2.75, 7.18, 3.72], [10.03, 0.78, 0.3], [1.12, 9.76, 10.15], [8.5, 2.06, 8.82], [4.09, 5.01, 6.86], [7.54, 6.8, 10.0], [1.88, 1.67, 10.27], [7.4, 5.64, 7.82], [6.77, 10.25, 4.66], [3.93, 3.7, 10.4], [7.77, 1.78, 3.84], [9.58, 6.55, 6.85], [7.95, 6.45, 4.93], [0.08, 1.14, 7.99], [9.06, 4.16, 4.47], [3.19, 8.0, 0.93], [8.62, 6.34, 1.64], [3.79, 1.72, 8.69], [2.36, 6.01, 9.61], [10.55, 2.16, 5.49], [6.4, 7.3, 2.71], [7.99, 4.11, 10.47], [3.3, 2.38, 1.62], [8.03, 8.61, 6.31], [9.54, 3.05, 1.86], [9.28, 9.29, 9.0], [4.4, 5.14, 3.76], [2.03, 0.27, 1.84], [10.22, 5.57, 9.65], [5.12, 2.42, 3.15], [7.85, 2.95, 6.29], [0.92, 8.53, 1.89], [5.03, 10.76, 2.24], [10.68, 9.15, 6.19], [1.35, 3.71, 8.82], [9.77, 0.55, 3.31], [8.42, 0.42, 6.67], [3.31, 9.89, 3.91], [0.87, 7.87, 8.4], [4.77, 9.87, 6.37], [0.76, 3.78, 0.56], [2.26, 10.66, 7.86], [0.79, 2.46, 3.21], [9.22, 8.73, 0.89], [6.49, 8.91, 8.13], [5.75, 5.5, 0.49], [8.93, 8.77, 3.64]], "Ta": [[2.16, 6.91, 2.02], [6.41, 2.98, 4.41], [9.94, 7.66, 2.25], [9.66, 2.5, 3.7], [6.17, 6.12, 4.11], [9.64, 7.86, 5.38], [8.33, 4.89, 6.2], [6.84, 10.13, 6.55]], "Ti": [[3.53, 0.77, 3.02], [2.21, 9.59, 0.68], [1.78, 1.81, 8.34], [2.45, 7.19, 8.14], [5.91, 10.47, 0.75], [2.28, 4.46, 10.42], [3.88, 8.77, 5.16], [6.82, 1.71, 9.25], [8.9, 10.26, 10.71], [1.6, 2.66, 5.02], [9.26, 1.99, 7.13], [3.78, 1.76, 10.69], [6.71, 7.08, 0.9], [8.13, 10.56, 3.39], [0.28, 5.09, 8.11], [6.78, 4.97, 9.61]], "Zr": [[9.71, 4.8, 0.67], [0.68, 1.86, 1.22], [3.0, 5.83, 5.38], [0.36, 9.78, 8.13], [8.05, 7.7, 8.27], [4.5, 3.15, 7.28], [4.65, 4.1, 1.95], [4.17, 10.22, 8.38]]}}, "density": {"method": "The volume that VASP's r²SCAN+rVV10 gave after the learned potential's quench.", "known_error": "It was 4% from the measured density (root mean square) in 45 oxide glasses and dense films.", "g_per_cm3": 5.34}, "thermal_conductivity": {"method": "Calculated by the harmonic theory of Allen and Feldman, in r²SCAN+rVV10 without spin, by our plane-wave PAW DFT code. That relaxed the cell's atoms again at its volume, to 0.003 eV/Å, and found its force constants by perturbation theory, at 500 eV and Γ. They were interpolated to 4×4×4 wavevectors, with the long-ranged forces of the Born charges. A mode's diffusivity sums its couplings to the others by the heat flux, and we gave that sum's delta function a Gaussian's standard deviation of 1.2 meV, which is four spacings of the lower half of the modes. The modes have Bose–Einstein statistics, and the structure is frozen at every temperature. Anharmonicity, the long free paths of sound waves, any electrons' heat and a film's interfaces are left out.", "known_error": "It usually reads low, and it failed its check on films. For about 55 bulk oxide glasses at room temperature, it gave a median 0.8 of the measured value, and 0.65 to 1.1 for eight in ten. About a quarter of those were measured as diffusivities, which we multiplied by our own heat capacities. For 19 oxide and nitride films the median was 0.8 too, but that range was 0.5 to 1.6, and it predicted the changes between one laboratory's films no better than assuming none. In–Zn and In–Ga–Zn oxides read 0.45 to 0.75, and no oxide of Hf or Zr could be checked. Other temperatures are nearly unchecked, and the cold values can be much lower still, as Si₃N₄'s was at 100 K.", "at_300_k_w_per_m_k": 0.902, "along_x_y_and_z_at_300_k_w_per_m_k": [0.82, 0.966, 0.921], "by_temperature_w_per_m_k": {"100 K": 0.41, "150 K": 0.591, "200 K": 0.728, "250 K": 0.828, "300 K": 0.902, "400 K": 0.998, "500 K": 1.05, "600 K": 1.09}}, "dielectric_response": {"method": "Perturbation theory in r²SCAN+rVV10 by our DFT code, on a shifted 2×2×2 mesh, with the ions' part from the harmonic modes at Γ. One soft mode can dominate that part in a cell.", "known_error": "These weren't themselves checked against measurements. In 356 oxide cells both constants were a median 2% above those of a method in VASP, whose static constant erred by about 25% against measured oxides. That one was 1.6 to 1.8 times too high for five of nine films with much La or Zr, and only 0.4 to 0.6 of the four highest measured constants, those of Nb₂O₅, SrTa₂O₆, LaLuO₃ and a bismuth borate.", "electronic_dielectric_constant": 4.85, "static_dielectric_constant": 23.9, "mean_born_charges_e": {"O": -2.58, "Ta": 5.96, "Ti": 5.23, "Zr": 5.52}}, "run_times": ["r²SCAN+rVV10 relaxation, perturbation theory with a field and Allen–Feldman sums in our DFT code (100 atoms): 545 s on 16 vCPUs (AMD EPYC)."]}